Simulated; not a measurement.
{"formula": "HfPdAu", "space_group": "Cmmm", "property": "optical response and colour of a metal", "method": {"name": "r²SCAN", "program": "dft", "known_error": "In our tests on 21 metals, its reflectance near 633 nm missed the measured one by 4 percentage points in the median, but by 19 to 28 in copper, TiN and AuAl₂, and in an earlier test by 38 in VN."}, "notes": ["The spectrum is that of independent particles, without local fields or spin–orbit coupling. The free electrons' damping isn't calculated, but taken as 0.1 eV. The transitions between bands are smeared by 0.1 eV, and their lifetimes, which would smooth peaks and dips, are left out.", "A reflectance is a flat surface's at normal incidence, and the colour is that of its mirror reflection in daylight. They and ε are means over polarisations. The film is free-standing and has that mean ε, and the sunlight is AM1.5G. The sphere is far smaller than the wavelength, and a value for a range is a mean over photon energy. The dip is the lowest clear local minimum from 390 to 750 nm, and its place is only rough.", "r²SCAN puts the filled d bands of Au too high, so any transitions from them begin too low, in a true metal by some tenths of an eV.", "The lowest plasmon is taken as the first energy at which ε₁ rises through zero with an ε₂ under 2, or under 5 if that zero is sharp. The strongest peak of energy loss can lie far higher. Over 8 eV ε₁ often grazes zero, so the plasmon can be many eV wide, and another zero could have counted. Its energy hasn't been tested against measurement."], "structure": {"cell": {"a": 4.926, "b": 8.676, "c": 4.93}, "sites": [["Hf", "2a", 0, 0, 0], ["Hf", "2c", 0.5, 0, 0.5], ["Pd", "4i", 0, 0.3394, 0], ["Au", "4j", 0, 0.1669, 0.5]], "relaxed_in": "r²SCAN", "starting_structure": "a calculated one from the Alexandria database"}, "values": {"unscreened_plasma_energy_of_free_electrons_eV": 4.0, "least_unscreened_plasma_energy_over_polarisations_eV": 3.44, "polarisation_of_plasmon_and_onset": "along a", "lowest_plasmon_eV": 11.42, "interband_onset_eV": null, "reflectance_percent": {"450 nm": 46, "550 nm": 41, "633 nm": 36, "650 nm": 35}, "permittivity_at_633_nm": {"ε1": 12, "ε2": 8.7}, "dip_in_reflectance": {"wavelength_nm": 700, "reflectance_percent": 34}, "interband_ε2": {"0.5 eV": 29, "0.75 eV": 17, "1 eV": 13, "1.25 eV": 15, "1.5 eV": 9.4, "2 eV": 8.9, "3 eV": 17, "5 eV": 14}, "colour_CIELAB": {"L*": 70, "a*": -2, "b*": -6, "C*": 6}, "sunlight_absorbed_by_an_opaque_piece_percent": 55, "daylight_through_a_10_nm_film_percent": 32, "width_of_hyperbolic_range_eV": 0.0, "absorption_of_a_small_sphere_in_water_um2_per_um3": {"400 to 700 nm": 8.6, "700 to 1350 nm": 8.0}, "mean_interband_ε2_from_800_to_2500_nm": 15}, "ground_state": {"method": "r²SCAN", "program": "dft", "energy_above_hull_meV_per_atom": 29, "magnetic_order": "none"}, "notes_on_the_results": {"notes": ["The free electrons' plasma energy is 4.00 eV (4.5 along a, 3.4 along b and 4.0 along c). The plasmon is given for light polarised along a, where the crystal conducts best. That polarisation's ε₁ first rises through zero at 1.45 eV, but with an ε₂ of 9.1 that is too damped to count as a plasmon. The lowest zero that is sharp, or has little loss, is the plasmon at 11.42 eV.", "Up to 8 eV, the mean ε₂ of the transitions between bands has local peaks of 32 at 0.4 eV and 17 at 2.9 eV. For light polarised along a, the ε₂ of the transitions between bands is already over 1 at 0.3 eV, the lowest energy that is looked at, so no onset is given. A clear window, in which it stays under 1 just above the plasmon, is looked for only where the plasmon lies under 5 eV.", "At 633 nm, depending on the polarisation, it reflects 34% along a, 41% along b and 34% along c, a contrast of 7 points.", "Between 0.5 and 5 eV, a small sphere of it in water absorbs with its most prominent peak at 1.45 eV, where its cross-section for each volume is 12 μm² per μm³ and ε is −0.03 + 9.1i for the polarisation that absorbs most. By 5 eV that cross-section has risen further, to 37. The sphere's plasmon needs ε₁ near −3.5 and a small ε₂.", "From 4.38 eV to 5.02 eV, ε₁ is negative for one polarisation and positive for another, and that is the widest of several such stretches. But to count as hyperbolic it has to be larger in size than ε₂ in both, and no such range is 0.05 eV wide. Within that stretch it comes nearest at 4.71 eV, where ε is −2.0 + 14i along a, 2.2 + 15i along b and −0.57 + 18i along c.", "The remaining notes are on the crystal's structure and ground state.", "The crystal lies 29 meV per atom above another structure of this formula, one from OQMD in space group I4mm."]}, "run_times": {"this_property": ["r²SCAN single point with independent-particle optics (6 atoms, 560 k-points, 280-point k-mesh for the optics, 116 bands, k·p interpolation between the k-points): 2.2 min on 4 vCPUs (Intel Xeon)."]}}